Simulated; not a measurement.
{"property": "formation energy and charge levels of a defect in a 2D semiconductor or insulator", "host": "monolayer phosphorene (black phosphorus)", "formula": "P", "defect": "Sc on a site of P", "symbol": "Sc_P", "series": ["Atoms on a site of P, in monolayer phosphorene, with what is put in changing", "Monolayers with Sc on the site of an atom, with the host changing"], "method": "Plane-wave PAW DFT in our DFT code, on a free-standing monolayer that repeats only in its plane, with no symmetry and no vibrations. r²SCAN+rVV10 made 83 rough relaxations in a cell of 48 sites at one k-point, from different sites, remade bonds, random moves and net spins, and from the lowest neutral shapes among 120 relaxations in a learned potential. The search had no starts from the learned potential PET-MAD. In 3,051 other cases its starts gave a neutral form over 0.1 eV (4% of a typical gap) below the other first starts' in 1.0%, and such a form of another defect in 2.4%. That test covered only neutral states. r²SCAN+rVV10 relaxed the lowest few at each charge in the main cell of 144 sites at Γ, and HSE06, which has no dispersion here, relaxed the lowest few of those, and each charge's shape at the next. r²SCAN+rVV10 also tried HSE06's lowest. rev-vdW-DF2 relaxed only r²SCAN+rVV10's lowest, or failing that HSE06's. Each of these three functionals has its own lattice, which is held. Forces were brought under 0.025 eV/Å. The charges from −2 to +2 were tried. The screened hybrid is a single point on HSE06's structure. It is r²SCAN with a share of exact exchange that follows the sheet's calculated screening, from 7% at short range to 100% at long range. Spin–orbit coupling is only in the values that name it, which are single points with any moment along the normal. Each listed charge's lowest state in the main cell was tested by our DFT code's search for lower electronic states. A charged cell is corrected to a lone defect by our own form of the dielectric-slab correction (after Komsa and others, Phys. Rev. X 4, 031044), with r²SCAN+rVV10's static polarisabilities and the far atoms' potentials.", "lab_check_and_known_error": "This kind missed its lab check for levels, sites and ionisation energies, and passed it for the type of doping. The levels were measured by tunnelling in Mo and W dichalcogenides on substrates, while these sheets are free, and are themselves uncertain by 0.1 to 0.35 eV. With spin–orbit shifts added, HSE06's one-electron levels missed 21 measured depths by 0.30 eV on average (14% of the gap, against a mark of 10%), mostly by being shallower, and ordered 87% of clearly different pairs rightly. Its charge transition levels missed 12 by 0.29 eV (15%), the screened hybrid's by 0.27 (14%), and both ordered only 55% rightly. HSE06 had the measured type of doping in 24 of 26 cases, and the site, shape or spin in 10 of 14, some of them measured on thicker crystals, and two hosts' ionisation energies missed by 3% on average. Before doubtful measurements were set aside those were 25 of 29, 10 of 15 and, for three hosts, 6%. No formation energy was checked against a measurement. In r²SCAN+rVV10, and mostly in Mo and W dichalcogenides, a cell about twice as large moved formation energies and levels by 0.02 eV on average (under 1% of the mean energy or gap), though a shallow carrier's can move by 0.2. In that functional VASP repeated 49 formation energies to 0.02 eV on average (0.7% of their mean size), and 99 levels to under 0.01 eV (0.3% of the gap). In 59 cases from across this kind, a search with three times the starts found an HSE06 state that was over 0.1 eV lower (4% of a typical gap) at 10 of 195 charges, by up to 0.85 eV, though at none in a Mo or W dichalcogenide.", "definitions": "A defect counts as named while its guests stay near their sites and no other atom leaves its own by most of a bond. Other defects of the same atoms, such as swaps, weren't searched in full. Charge transition levels are thermodynamic, between the lowest shapes and spins found at each charge, and include the weakly screened energy of charging a sheet in vacuum. Of the band gaps, only the screened hybrid's and G₀W₀'s have that energy too, so a level just beyond another method's edge (a negative depth) can be inside a free sheet's gap. The screened hybrid's depths can be a few tenths of an eV too large, as its gap is mostly wider than G₀W₀'s and lacks spin–orbit coupling. A substrate or a dielectric would narrow the gap, and make donors and acceptors shallower. A carrier spreads over the cell if its mean weight on the outer half of the atoms is over 60% of that on all. A charge that is only such a carrier isn't counted, and a method that doesn't hold a charge has no value for its levels. A defect that is positive at mid-gap acts as a donor, and one that is negative as an acceptor, while a neutral one may still be a deep trap. There two charges are given where a level lies within 0.1 eV, and a neutral defect's spread carrier counts as given up. The screening length is 2π times the in-plane polarisability. One-electron levels are Kohn–Sham eigenvalues above that method's valence band, aligned by the far atoms with no charge correction. They're among the ten bands on either side of the last filled one, less those that spread over the cell. Without spin or spin–orbit coupling each holds two electrons. HSE06's solid reservoirs have r²SCAN+rVV10's cells, which are scaled to its own minimum unless they hold layers, chains or molecules. In a limit that is rich in one of the host's elements, the monolayer sets the other's, and no further compound is considered. A method in which the monolayer is unstable against its elements has no such limits. Heights count from the bent sheet, and nearest atoms are in Å from the defect's middle, with z along the normal. Moments are Hirshfeld's. A small v is a vacancy.", "notes": ["At the charge +2, r²SCAN+rVV10 didn't hold a further hole at the defect.", "At the charge +1, r²SCAN+rVV10 didn't hold a further hole at the defect.", "In HSE06 the level to the charge -2 lies well inside the conduction band, and isn't listed."], "host_values": {"lattice_constants_Å": {"HSE06": [3.284, 4.583], "r²SCAN+rVV10": [3.288, 4.587], "rev-vdW-DF2": [3.309, 4.541]}, "bonds_in_HSE06_Å": {"P–P": [2.2, 2.23]}, "band_gap_eV": {"HSE06": 1.6, "screened hybrid": 2.15, "r²SCAN+rVV10": 1.03, "rev-vdW-DF2": 0.78, "r²SCAN+rVV10 with spin–orbit coupling": 1.03, "G₀W₀ from r²SCAN, on HSE06's structure": 2.18}, "valence_band_from_the_vacuum_eV": {"HSE06": -5.46, "screened hybrid": -5.76, "r²SCAN+rVV10": -5.2, "rev-vdW-DF2": -5.16, "r²SCAN+rVV10 with spin–orbit coupling": -5.2}, "static_screening_length_in_r²SCAN+rVV10_Å": 32.4}, "formation_energy_when_neutral_eV": {"from hcp Sc and black P": {"HSE06": -0.92, "r²SCAN+rVV10": -1.02, "rev-vdW-DF2": -0.92}, "with P from the monolayer itself": {"HSE06": -0.91, "r²SCAN+rVV10": -0.93, "rev-vdW-DF2": -0.81}}, "charge_with_the_Fermi_level_at_mid_gap": {"HSE06": "0", "screened hybrid": "0", "r²SCAN+rVV10": "0", "rev-vdW-DF2": "0"}, "charges_stable_within_the_gap": {"HSE06": [0], "screened hybrid": [0, -1]}, "charge_transition_levels": [{"transition": "(0/-1)", "from_the_vacuum_eV": {"HSE06": -3.71, "screened hybrid": -3.79, "r²SCAN+rVV10": -3.85, "r²SCAN+rVV10 with spin–orbit coupling": -3.85}, "above_the_valence_band_eV": {"HSE06": 1.75, "screened hybrid": 1.97, "r²SCAN+rVV10": 1.35, "r²SCAN+rVV10 with spin–orbit coupling": 1.35}, "below_the_conduction_band_eV": {"HSE06": -0.15, "screened hybrid": 0.18, "r²SCAN+rVV10": -0.31, "r²SCAN+rVV10 with spin–orbit coupling": -0.31}}], "agreement_of_the_methods": "HSE06, r²SCAN+rVV10 and rev-vdW-DF2 agree on the sign of the formation energy from the elements, and span 0.10 eV, or 10% of the largest. HSE06, screened hybrid, r²SCAN+rVV10 and rev-vdW-DF2 agree on its charge at mid-gap. From the vacuum, the 3 functionals' (0/-1) levels span 0.14 eV, or 9% of HSE06's gap.", "states": [{"charge": 0, "method": "HSE06", "net_spin_μB": 0, "structure": "One Sc lies 0.65 Å sideways from a site of P, with 7 P at 2.49, 2.58 (×2), 2.87 (×2) and 3.23 (×2) Å. The sheet bends by 0.4 Å across the cell.", "Bader_charges_e": ["Sc +1.69"], "one_electron_levels_in_the_gap_eV": {"HSE06": ["1.57: empty, 85% on P, 15% on Sc"], "r²SCAN+rVV10 with spin–orbit coupling": []}, "nearest_atoms": ["Sc 0.00 0.00 0.69", "P 1.69 1.95 0.91", "P -1.67 1.96 0.90", "P 0.01 -0.23 -1.79", "P -1.58 -2.38 0.62", "P 1.60 -2.38 0.62", "P -1.66 -1.67 -1.52", "P 1.68 -1.66 -1.51", "P -3.31 0.56 0.71", "P 3.33 0.56 0.71"]}, {"charge": -1, "method": "HSE06", "net_spin_μB": 1, "structure": "One Sc lies 0.09 Å inwards and 0.69 Å sideways from a site of P, with 7 P at 2.50, 2.62 (×2), 2.73 (×2) and 3.10 (×2) Å. The sheet bends by 0.4 Å across the cell.", "largest_moments_μB": ["Sc 0.25", "P 0.10", "P 0.10", "P 0.07", "P 0.07", "P 0.06"], "Bader_charges_e": ["Sc +1.64"], "one_electron_levels_in_the_gap_eV": {"HSE06": ["1.18: up, filled, 78% on P, 22% on Sc"], "r²SCAN+rVV10 with spin–orbit coupling": ["0.92: filled"]}, "charge_correction_eV": 0.59, "nearest_atoms": ["Sc 0.00 0.00 0.66", "P 1.70 1.96 0.98", "P -1.70 1.97 0.98", "P 0.00 -0.17 -1.84", "P -1.49 -2.29 0.71", "P 1.49 -2.29 0.71", "P -1.64 -1.60 -1.43", "P 1.64 -1.60 -1.43", "P -3.35 0.61 0.77", "P 3.36 0.61 0.77"]}], "lowest_neutral_shapes_of_the_search": [{"method": "r²SCAN+rVV10, roughly, in the small cell", "above_the_lowest_eV": 0.0, "net_spin_μB": 0, "structure": "One Sc lies 0.63 Å sideways from a site of P, with 7 P at 2.51, 2.55, 2.63, 2.81, 3.04 (×2) and 3.15 Å. The sheet bends by 0.2 Å across the cell."}, {"method": "r²SCAN+rVV10, roughly, in the small cell", "above_the_lowest_eV": 0.68, "net_spin_μB": 0, "structure": "One Sc lies 0.11 Å inwards and 0.89 Å sideways from a site of P, with 7 P at 2.49, 2.62 (×2), 2.74, 2.79, 2.92 and 3.03 Å. Of the host's atoms, these have drawn together: P–P from 3.51 to 2.26 Å. Of the host's atoms, these have drawn apart: P–P from 2.21 to 3.09 Å. The sheet bends by 0.4 Å across the cell."}, {"method": "r²SCAN+rVV10, roughly, in the small cell", "above_the_lowest_eV": 0.68, "net_spin_μB": 0, "structure": "One P lies 0.94 Å outwards and 0.67 Å sideways from a site of P, with 2 P at 2.20 Å and 1 Sc at 2.53 Å. One Sc lies 0.71 Å inwards and 1.16 Å sideways from a site of P, with 5 P at 2.53, 2.56 (×2) and 2.66 (×2) Å. A site of P is empty, and around it P–P is 3.48 Å, against 3.29 Å in the perfect sheet. Those two sites are 2.26 Å apart. The sheet bends by 0.2 Å across the cell."}, {"method": "r²SCAN+rVV10, roughly, in the small cell", "above_the_lowest_eV": 1.04, "net_spin_μB": 0, "structure": "One P lies 0.40 Å outwards and 1.14 Å sideways from a site of P, with 2 P at 2.24 and 2.29 Å and 1 Sc at 2.53 Å. From it, that site's other neighbours are 1 P at 3.46 Å. One Sc lies 1.06 Å sideways from a site of P, with 6 P at 2.52 (×2), 2.60, 2.62, 2.98 and 3.15 Å. From it, that site's other neighbours are 1 P at 3.58 Å. Those two sites are 2.20 Å apart, in one plane of atoms. The sheet bends by 0.3 Å across the cell."}], "run_times": ["r²SCAN+rVV10 single point in our DFT code (48 atoms): 12 s on 4 vCPUs (AMD EPYC).", "r²SCAN+rVV10 rough relaxations of the search, up to eight in turn, in our DFT code, 17 runs (48 atoms): 76 to 1,600 s each on 4 vCPUs (AMD EPYC 9755).", "relaxations with a learned potential, and not DFT (48 atoms): 10 s on one shared H100.", "r²SCAN+rVV10 single point in our DFT code, 4 runs (144 atoms): 32 to 192 s each on 16 vCPUs (AMD EPYC, AMD EPYC 9755).", "r²SCAN+rVV10 relaxation in our DFT code, 11 runs (144 atoms): 207 to 645 s each on 16 vCPUs (AMD EPYC 9755, Intel Xeon 6975P-C).", "HSE06 single point in our DFT code (144 atoms): 13 s on one H200.", "HSE06 relaxation in our DFT code, 10 runs (144 atoms): 13 to 50 s each on one H100.", "HSE06 search for a lower electronic state in our DFT code, 3 runs (144 atoms): 31 to 36 s each on one H100.", "r²SCAN+rVV10 search for a lower electronic state in our DFT code, 2 runs (144 atoms): 398 to 411 s each on 16 vCPUs (AMD EPYC 9755).", "screened hybrid single point in our DFT code (144 atoms): 35 s on one H200.", "screened hybrid single point with a search for a lower electronic state in our DFT code, 3 runs (144 atoms): 39 to 94 s each on one H100.", "rev-vdW-DF2 single point in our DFT code (144 atoms): 20 s on 16 vCPUs (AMD EPYC).", "rev-vdW-DF2 relaxation with a search for a lower electronic state in our DFT code, 3 runs (144 atoms): 176 to 483 s each on 16 vCPUs (AMD EPYC 9755).", "r²SCAN+rVV10 spin–orbit single point in our DFT code (144 atoms): 10 s on one H100.", "r²SCAN+rVV10 spin–orbit single point with a search for a lower electronic state in our DFT code, 2 runs (144 atoms): 16 to 29 s each on one H100."]}